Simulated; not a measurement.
{"formula": "Ni5GeSe2", "space_group": "I4/mmm", "property": "one free layer's structure and bands, and the energy to peel it off the crystal", "method": {"name": "r²SCAN+rVV10", "program": "dft", "known_error": "Layers with moments or a Hubbard U are all but untested against measurement, and in our tests of r²SCAN+rVV10 on others its exfoliation energies lay within the wide scatter of measurements for three crystals and 35% under the one measurement for a fourth, and of gapless layers only graphene has been compared, whose work function it put 0.3 eV too low."}, "notes": ["The layer's values leave out spin–orbit coupling.", "The free layer keeps the order of spins that it has within the crystal, and no other was tried.", "r²SCAN can give a metal moments that the real one lacks, so the layer's may be false, and so may the bands that it has with them.", "The shortest contact between the crystal's layers is Se–Se.", "The layer was relaxed with about 14 Å of vacuum between its images, keeping its symmetry, and wasn't tested for distortions or unstable vibrations. Its cell is converged to about 0.3% by its stress, with any steps made between relaxations in fixed cells.", "The space group and the ground state are the bulk crystal's, as are the sizes of the errors in the later notes, though their warnings about the method hold for the layer too."], "caution": "The crystal's structure or ground state is in some doubt; see the notes after the results.", "values": {"exfoliation_energy_meV_per_Å2": 30.0, "exfoliation_energy_meV_per_atom": 48, "layer_band_gap_eV": 0.0, "layer_states_at_fermi_level_per_eV_per_atom": 0.44, "layer_work_function_eV": 4.76, "layer_magnetic_order": "antiferromagnetic", "layer_thickness_between_outermost_nuclei_Å": 6.39, "layer_strain_when_freed_percent": 0.0, "layer_spacing_in_the_crystal_Å": 8.96, "shortest_contact_between_layers_Å": 3.6}, "structure": {"free_layer": {"layer_group_in_its_standard_setting": "p4/mmm", "cell": {"a": 3.576, "b": 3.576, "gamma": 90.0}, "columns": ["element", "x", "y", "height_Å", "moment_within_its_sphere_μB"], "atoms": [["Ni", 0.0, 0.5, -1.726, -0.3], ["Ni", 0.5, 0.0, -1.726, -0.3], ["Ni", 0.0, 0.0, 0.0, 0.0], ["Ni", 0.0, 0.5, 1.726, 0.3], ["Ni", 0.5, 0.0, 1.726, 0.3], ["Ge", 0.5, 0.5, 0.0, 0.0], ["Se", 0.0, 0.0, -3.197, -0.04], ["Se", 0.0, 0.0, 3.197, 0.04]], "relaxed_in": "r²SCAN+rVV10"}, "bulk_crystal": {"cell": {"a": 3.576, "c": 17.91}, "sites": [["Ni", "2a", 0, 0, 0], ["Ni", "8g", 0, 0.5, 0.0963], ["Ge", "2b", 0, 0, 0.5], ["Se", "4e", 0, 0, 0.1785]], "relaxed_in": "r²SCAN+rVV10", "starting_structure": "a calculated one from the Open Quantum Materials Database"}}, "ground_state": {"method": "r²SCAN+rVV10", "program": "dft", "energy_above_hull_meV_per_atom": 0, "magnetic_order": "antiferromagnetic"}, "notes_on_the_results": {"notes": ["The remaining notes are on the crystal's structure and ground state.", "DFT often gives a metal weak moments that the real one lacks, so this one's may not be real."]}, "run_times": {"this_property": ["r²SCAN+rVV10 single point, 2 runs (8 atoms, 2,048 k-points, spin-polarised): 53 s to 1.9 min each on 16 vCPUs (AMD EPYC).", "r²SCAN+rVV10 single point, 2 runs (8 atoms, 256 k-points, spin-polarised, cell with vacuum): 28 to 29 s each on 4 vCPUs (AMD EPYC).", "r²SCAN+rVV10 relaxation in a fixed cell, 2 runs (8 atoms, 256 k-points, spin-polarised, cell with vacuum): 17 s (2 steps) and 21 s (4 steps) on 16 vCPUs (AMD EPYC).", "r²SCAN+rVV10 single point with band energies (8 atoms, 256 k-points, bands at 100 k-points, spin-polarised, cell with vacuum): 28 s on 16 vCPUs (AMD EPYC).", "Together these used 65 vCPU-minutes."]}}